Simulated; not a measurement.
{"series": "A free film of a compound in the phase antipolar orthorhombic (Pbca) with (100) faces, 6 layers of cations thick, at its crystal's own lattice, with 1 × (HCl taken up) on each face of the cell", "what_changes": "the compound", "about": "These values are gathered from the members' own records, and the series may have further members that aren't given here. A pair of members is compared in the methods that have both. The methods disagree on it if two put it in opposite orders, each by more than any stated margin, and it's otherwise too close to tell if one is within that margin. Signs are counted likewise. A percentage is null where the mean size is within the margin. Agreement between methods doesn't show that they're right.", "quantities": [{"quantity": "the mean surface energy of its two faces, against free HCl at 0 K, in J/m²", "methods_and_checks": ["Single points, in VASP unless another code is named, on r²SCAN+rVV10 structures that the learned potential PET-MAD searched, at 0 K with static nuclei. One-shot HSE06 is HSE06's energy and levels on r²SCAN+rVV10's orbitals, without self-consistency. It hasn't been checked against measurements. A search with twice the effort, from another seed, found a lower form, by over 0.02 J/m², in 3 of 34 films with an ending or moved ions that keep their phase. The largest gain was 0.09 J/m², or 8% of their mean surface energy. The records give the forms so found, but a film with no such start may have missed as much."], "members": [{"member": "HfO2", "note": "It was cut through a plane of cations, which left at least one face grooved or stepped, with its outer plane only partly filled. Its layers here are equal groups of cations in order of their heights as cut, and one may span two planes. It lies on another cut of the crystal than the one that breaks the fewest bonds, on which it ended higher or left its phase. Like films may lie on either cut, and a difference between them can be mainly due to that. The bare film that its change counts from lies on another cut of the crystal, so that change includes rearranging the film from one cut to the other. The bare film that its change counts from is only metastable, 0.37 J/m² over one that has left the phase, in r²SCAN+rVV10. Its cut leaves two unlike faces.", "r²SCAN+rVV10": 0.987, "r²SCAN": 0.793, "PBEsol": 0.705, "LDA": 0.774, "one-shot HSE06": 0.665, "HSE06": 0.655}, {"member": "ZrO2", "note": "The bare film that its change counts from is only metastable, 0.33 J/m² over one that has left the phase, in r²SCAN+rVV10.", "r²SCAN+rVV10": 0.812, "r²SCAN": 0.693, "PBEsol": 0.594, "LDA": 0.575, "one-shot HSE06": 0.652, "HSE06": 0.646}, {"member": "Hf0.5Zr0.5O2", "note": "The bare film that its change counts from is only metastable, 0.36 J/m² over one that has left the phase, in r²SCAN+rVV10.", "r²SCAN+rVV10": 0.895, "r²SCAN": 0.77, "PBEsol": 0.664, "LDA": 0.645, "one-shot HSE06": 0.723, "HSE06": 0.718}], "agreement": {"margin": 0.02, "all methods": {"on_each_member's_sign": {"agree": 3, "disagree": 0}, "on_each_pair's_order": {"agree": 1, "disagree": 1, "too_close_to_tell": 1}}, "r²SCAN against r²SCAN+rVV10": {"on_each_member's_sign": {"agree": 3, "disagree": 0}, "on_each_pair's_order": {"agree": 3, "disagree": 0}, "mean_difference": -0.146, "mean_absolute_difference_as_percent_of_the_mean_size": 16.3, "mean_absolute_difference_in_changes_between_members_as_percent_of_their_mean_size": 42.9}, "PBEsol against r²SCAN+rVV10": {"on_each_member's_sign": {"agree": 3, "disagree": 0}, "on_each_pair's_order": {"agree": 3, "disagree": 0}, "mean_difference": -0.244, "mean_absolute_difference_as_percent_of_the_mean_size": 27.1, "mean_absolute_difference_in_changes_between_members_as_percent_of_their_mean_size": 36.6}, "LDA against r²SCAN+rVV10": {"on_each_member's_sign": {"agree": 3, "disagree": 0}, "on_each_pair's_order": {"agree": 3, "disagree": 0}, "mean_difference": -0.233, "mean_absolute_difference_as_percent_of_the_mean_size": 26.0, "mean_absolute_difference_in_changes_between_members_as_percent_of_their_mean_size": 21.1}, "one-shot HSE06 against r²SCAN+rVV10": {"on_each_member's_sign": {"agree": 3, "disagree": 0}, "on_each_pair's_order": {"agree": 1, "disagree": 1, "too_close_to_tell": 1}, "mean_difference": -0.218, "mean_absolute_difference_as_percent_of_the_mean_size": 24.3, "mean_absolute_difference_in_changes_between_members_as_percent_of_their_mean_size": 92.6}, "HSE06 against r²SCAN+rVV10": {"on_each_member's_sign": {"agree": 3, "disagree": 0}, "on_each_pair's_order": {"agree": 1, "disagree": 1, "too_close_to_tell": 1}, "mean_difference": -0.225, "mean_absolute_difference_as_percent_of_the_mean_size": 25.1, "mean_absolute_difference_in_changes_between_members_as_percent_of_their_mean_size": 94.9}}}, {"quantity": "the film's energy over the compound's usual crystal, against free HCl at 0 K, in meV per cation", "methods_and_checks": ["Single points, in VASP unless another code is named, on r²SCAN+rVV10 structures that the learned potential PET-MAD searched, at 0 K with static nuclei. One-shot HSE06 is HSE06's energy and levels on r²SCAN+rVV10's orbitals, without self-consistency. It hasn't been checked against measurements. A search with twice the effort, from another seed, found a lower form, by over 0.02 J/m², in 3 of 34 films with an ending or moved ions that keep their phase. The largest gain was 0.09 J/m², or 8% of their mean surface energy. The records give the forms so found, but a film with no such start may have missed as much."], "members": [{"member": "HfO2", "note": "It was cut through a plane of cations, which left at least one face grooved or stepped, with its outer plane only partly filled. Its layers here are equal groups of cations in order of their heights as cut, and one may span two planes. It lies on another cut of the crystal than the one that breaks the fewest bonds, on which it ended higher or left its phase. Like films may lie on either cut, and a difference between them can be mainly due to that. The bare film that its change counts from lies on another cut of the crystal, so that change includes rearranging the film from one cut to the other. The bare film that its change counts from is only metastable, 0.37 J/m² over one that has left the phase, in r²SCAN+rVV10. Its cut leaves two unlike faces.", "r²SCAN+rVV10": 293.8, "r²SCAN": 261.1, "PBEsol": 235.2, "LDA": 240.6, "one-shot HSE06": 238.7, "HSE06": 236.9}, {"member": "ZrO2", "note": "The bare film that its change counts from is only metastable, 0.33 J/m² over one that has left the phase, in r²SCAN+rVV10.", "r²SCAN+rVV10": 247.0, "r²SCAN": 232.6, "PBEsol": 206.4, "LDA": 186.6, "one-shot HSE06": 235.9, "HSE06": 235.1}, {"member": "Hf0.5Zr0.5O2", "note": "The bare film that its change counts from is only metastable, 0.36 J/m² over one that has left the phase, in r²SCAN+rVV10.", "r²SCAN+rVV10": 268.4, "r²SCAN": 253.3, "PBEsol": 224.2, "LDA": 204.8, "one-shot HSE06": 254.4, "HSE06": 253.5}], "agreement": {"margin": 3.0, "all methods": {"on_each_member's_sign": {"agree": 3, "disagree": 0}, "on_each_pair's_order": {"agree": 1, "disagree": 1, "too_close_to_tell": 1}}, "r²SCAN against r²SCAN+rVV10": {"on_each_member's_sign": {"agree": 3, "disagree": 0}, "on_each_pair's_order": {"agree": 3, "disagree": 0}, "mean_difference": -20.7, "mean_absolute_difference_as_percent_of_the_mean_size": 7.7, "mean_absolute_difference_in_changes_between_members_as_percent_of_their_mean_size": 39.1}, "PBEsol against r²SCAN+rVV10": {"on_each_member's_sign": {"agree": 3, "disagree": 0}, "on_each_pair's_order": {"agree": 3, "disagree": 0}, "mean_difference": -47.8, "mean_absolute_difference_as_percent_of_the_mean_size": 17.7, "mean_absolute_difference_in_changes_between_members_as_percent_of_their_mean_size": 38.5}, "LDA against r²SCAN+rVV10": {"on_each_member's_sign": {"agree": 3, "disagree": 0}, "on_each_pair's_order": {"agree": 3, "disagree": 0}, "mean_difference": -59.1, "mean_absolute_difference_as_percent_of_the_mean_size": 21.9, "mean_absolute_difference_in_changes_between_members_as_percent_of_their_mean_size": 22.2}, "one-shot HSE06 against r²SCAN+rVV10": {"on_each_member's_sign": {"agree": 3, "disagree": 0}, "on_each_pair's_order": {"agree": 1, "disagree": 1, "too_close_to_tell": 1}, "mean_difference": -26.7, "mean_absolute_difference_as_percent_of_the_mean_size": 9.9, "mean_absolute_difference_in_changes_between_members_as_percent_of_their_mean_size": 94.0}, "HSE06 against r²SCAN+rVV10": {"on_each_member's_sign": {"agree": 3, "disagree": 0}, "on_each_pair's_order": {"agree": 1, "disagree": 1, "too_close_to_tell": 1}, "mean_difference": -27.9, "mean_absolute_difference_as_percent_of_the_mean_size": 10.3, "mean_absolute_difference_in_changes_between_members_as_percent_of_their_mean_size": 96.2}}}, {"quantity": "the film's gap, in eV", "methods_and_checks": ["Single points, in VASP unless another code is named, on r²SCAN+rVV10 structures that the learned potential PET-MAD searched, at 0 K with static nuclei. One-shot HSE06 is HSE06's energy and levels on r²SCAN+rVV10's orbitals, without self-consistency. The crystals' ionisation energies in HSE06, one-shot or self-consistent, against 9 from photoemission on oxides and GaN: 7% off on average (our mark is 10%), and 3 are too large in size; the changes between them are 71% off (mark 50%), and 24 of 27 go the right way. This missed our marks. A search with twice the effort, from another seed, found a lower form, by over 0.02 J/m², in 3 of 34 films with an ending or moved ions that keep their phase. The largest gain was 0.09 J/m², or 8% of their mean surface energy. The records give the forms so found, but a film with no such start may have missed as much. With hydrogen on the faces, the levels depend on which of several nearly tied arrangements is lowest. In 33 of our first 94 watered films with several forms, those within 0.1 eV of each other differed by over 0.5 eV in the vacuum's step, and by up to 1.9 eV, or 30% of an ionisation energy. One-shot gaps are wider than self-consistent ones by 10% in TiO2, 32% in CeO2, and within 5% of them in our other compounds that had both."], "members": [{"member": "HfO2", "note": "It was cut through a plane of cations, which left at least one face grooved or stepped, with its outer plane only partly filled. Its layers here are equal groups of cations in order of their heights as cut, and one may span two planes. It lies on another cut of the crystal than the one that breaks the fewest bonds, on which it ended higher or left its phase. Like films may lie on either cut, and a difference between them can be mainly due to that. The bare film that its change counts from lies on another cut of the crystal, so that change includes rearranging the film from one cut to the other. The bare film that its change counts from is only metastable, 0.37 J/m² over one that has left the phase, in r²SCAN+rVV10. Its cut leaves two unlike faces.", "r²SCAN+rVV10": 4.57, "one-shot HSE06": 5.81, "HSE06": 5.7}, {"member": "ZrO2", "note": "The bare film that its change counts from is only metastable, 0.33 J/m² over one that has left the phase, in r²SCAN+rVV10.", "r²SCAN+rVV10": 3.78, "one-shot HSE06": 4.93, "HSE06": 4.8}, {"member": "Hf0.5Zr0.5O2", "note": "The bare film that its change counts from is only metastable, 0.36 J/m² over one that has left the phase, in r²SCAN+rVV10.", "r²SCAN+rVV10": 3.95, "one-shot HSE06": 5.11, "HSE06": 4.98}], "agreement": {"margin": 0.05, "all methods": {"on_each_member's_sign": {"agree": 3, "disagree": 0}, "on_each_pair's_order": {"agree": 3, "disagree": 0}}, "one-shot HSE06 against r²SCAN+rVV10": {"on_each_member's_sign": {"agree": 3, "disagree": 0}, "on_each_pair's_order": {"agree": 3, "disagree": 0}, "mean_difference": 1.18, "mean_absolute_difference_as_percent_of_the_mean_size": 28.9, "mean_absolute_difference_in_changes_between_members_as_percent_of_their_mean_size": 11.4}, "HSE06 against r²SCAN+rVV10": {"on_each_member's_sign": {"agree": 3, "disagree": 0}, "on_each_pair's_order": {"agree": 3, "disagree": 0}, "mean_difference": 1.06, "mean_absolute_difference_as_percent_of_the_mean_size": 25.9, "mean_absolute_difference_in_changes_between_members_as_percent_of_their_mean_size": 13.9}}}, {"quantity": "the crystal's ionisation energy through the film's faces, as their mean, in eV", "methods_and_checks": ["Single points, in VASP unless another code is named, on r²SCAN+rVV10 structures that the learned potential PET-MAD searched, at 0 K with static nuclei. One-shot HSE06 is HSE06's energy and levels on r²SCAN+rVV10's orbitals, without self-consistency. The crystals' ionisation energies in HSE06, one-shot or self-consistent, against 9 from photoemission on oxides and GaN: 7% off on average (our mark is 10%), and 3 are too large in size; the changes between them are 71% off (mark 50%), and 24 of 27 go the right way. This missed our marks. A search with twice the effort, from another seed, found a lower form, by over 0.02 J/m², in 3 of 34 films with an ending or moved ions that keep their phase. The largest gain was 0.09 J/m², or 8% of their mean surface energy. The records give the forms so found, but a film with no such start may have missed as much. With hydrogen on the faces, the levels depend on which of several nearly tied arrangements is lowest. In 33 of our first 94 watered films with several forms, those within 0.1 eV of each other differed by over 0.5 eV in the vacuum's step, and by up to 1.9 eV, or 30% of an ionisation energy. One-shot gaps are wider than self-consistent ones by 10% in TiO2, 32% in CeO2, and within 5% of them in our other compounds that had both."], "members": [{"member": "HfO2", "note": "It was cut through a plane of cations, which left at least one face grooved or stepped, with its outer plane only partly filled. Its layers here are equal groups of cations in order of their heights as cut, and one may span two planes. It lies on another cut of the crystal than the one that breaks the fewest bonds, on which it ended higher or left its phase. Like films may lie on either cut, and a difference between them can be mainly due to that. The bare film that its change counts from lies on another cut of the crystal, so that change includes rearranging the film from one cut to the other. The bare film that its change counts from is only metastable, 0.37 J/m² over one that has left the phase, in r²SCAN+rVV10. Its cut leaves two unlike faces.", "r²SCAN+rVV10": 8.41, "one-shot HSE06": 9.17, "HSE06": 9.17}, {"member": "ZrO2", "note": "The bare film that its change counts from is only metastable, 0.33 J/m² over one that has left the phase, in r²SCAN+rVV10.", "r²SCAN+rVV10": 8.4, "one-shot HSE06": 9.15, "HSE06": 9.17}, {"member": "Hf0.5Zr0.5O2", "note": "The bare film that its change counts from is only metastable, 0.36 J/m² over one that has left the phase, in r²SCAN+rVV10.", "r²SCAN+rVV10": 8.37, "one-shot HSE06": 9.13, "HSE06": 9.14}], "agreement": {"margin": 0.05, "all methods": {"on_each_member's_sign": {"agree": 3, "disagree": 0}, "on_each_pair's_order": {"agree": 0, "disagree": 0, "too_close_to_tell": 3}}, "one-shot HSE06 against r²SCAN+rVV10": {"on_each_member's_sign": {"agree": 3, "disagree": 0}, "on_each_pair's_order": {"agree": 0, "disagree": 0, "too_close_to_tell": 3}, "mean_difference": 0.757, "mean_absolute_difference_as_percent_of_the_mean_size": 9.0, "mean_absolute_difference_in_changes_between_members_as_percent_of_their_mean_size": null}, "HSE06 against r²SCAN+rVV10": {"on_each_member's_sign": {"agree": 3, "disagree": 0}, "on_each_pair's_order": {"agree": 0, "disagree": 0, "too_close_to_tell": 3}, "mean_difference": 0.767, "mean_absolute_difference_as_percent_of_the_mean_size": 9.1, "mean_absolute_difference_in_changes_between_members_as_percent_of_their_mean_size": null}}}, {"quantity": "the energy of the change from the bare film, against free HCl at 0 K, in eV for each (HCl taken up)", "methods_and_checks": ["Single points, in VASP unless another code is named, on r²SCAN+rVV10 structures that the learned potential PET-MAD searched, at 0 K with static nuclei. One-shot HSE06 is HSE06's energy and levels on r²SCAN+rVV10's orbitals, without self-consistency. It hasn't been checked against measurements. A search with twice the effort, from another seed, found a lower form, by over 0.02 J/m², in 3 of 34 films with an ending or moved ions that keep their phase. The largest gain was 0.09 J/m², or 8% of their mean surface energy. The records give the forms so found, but a film with no such start may have missed as much."], "members": [{"member": "HfO2", "note": "It was cut through a plane of cations, which left at least one face grooved or stepped, with its outer plane only partly filled. Its layers here are equal groups of cations in order of their heights as cut, and one may span two planes. It lies on another cut of the crystal than the one that breaks the fewest bonds, on which it ended higher or left its phase. Like films may lie on either cut, and a difference between them can be mainly due to that. The bare film that its change counts from lies on another cut of the crystal, so that change includes rearranging the film from one cut to the other. The bare film that its change counts from is only metastable, 0.37 J/m² over one that has left the phase, in r²SCAN+rVV10. Its cut leaves two unlike faces.", "r²SCAN+rVV10": -2.272, "r²SCAN": -2.165, "PBEsol": -2.04, "LDA": -2.288, "one-shot HSE06": -2.122, "HSE06": -2.127}, {"member": "ZrO2", "note": "The bare film that its change counts from is only metastable, 0.33 J/m² over one that has left the phase, in r²SCAN+rVV10.", "r²SCAN+rVV10": -2.182, "r²SCAN": -1.98, "PBEsol": -1.89, "LDA": -2.295, "one-shot HSE06": -1.843, "HSE06": -1.846}, {"member": "Hf0.5Zr0.5O2", "note": "The bare film that its change counts from is only metastable, 0.36 J/m² over one that has left the phase, in r²SCAN+rVV10.", "r²SCAN+rVV10": -2.218, "r²SCAN": -2.012, "PBEsol": -1.929, "LDA": -2.328, "one-shot HSE06": -1.862, "HSE06": -1.862}], "agreement": {"margin": 0.03, "all methods": {"on_each_member's_sign": {"agree": 3, "disagree": 0}, "on_each_pair's_order": {"agree": 0, "disagree": 1, "too_close_to_tell": 2}}, "r²SCAN against r²SCAN+rVV10": {"on_each_member's_sign": {"agree": 3, "disagree": 0}, "on_each_pair's_order": {"agree": 3, "disagree": 0}, "mean_difference": 0.172, "mean_absolute_difference_as_percent_of_the_mean_size": 7.7, "mean_absolute_difference_in_changes_between_members_as_percent_of_their_mean_size": 110.0}, "PBEsol against r²SCAN+rVV10": {"on_each_member's_sign": {"agree": 3, "disagree": 0}, "on_each_pair's_order": {"agree": 3, "disagree": 0}, "mean_difference": 0.271, "mean_absolute_difference_as_percent_of_the_mean_size": 12.2, "mean_absolute_difference_in_changes_between_members_as_percent_of_their_mean_size": 66.7}, "LDA against r²SCAN+rVV10": {"on_each_member's_sign": {"agree": 3, "disagree": 0}, "on_each_pair's_order": {"agree": 1, "disagree": 1, "too_close_to_tell": 1}, "mean_difference": -0.0797, "mean_absolute_difference_as_percent_of_the_mean_size": 3.6, "mean_absolute_difference_in_changes_between_members_as_percent_of_their_mean_size": 107.8}, "one-shot HSE06 against r²SCAN+rVV10": {"on_each_member's_sign": {"agree": 3, "disagree": 0}, "on_each_pair's_order": {"agree": 2, "disagree": 0, "too_close_to_tell": 1}, "mean_difference": 0.282, "mean_absolute_difference_as_percent_of_the_mean_size": 12.7, "mean_absolute_difference_in_changes_between_members_as_percent_of_their_mean_size": 228.9}, "HSE06 against r²SCAN+rVV10": {"on_each_member's_sign": {"agree": 3, "disagree": 0}, "on_each_pair's_order": {"agree": 2, "disagree": 0, "too_close_to_tell": 1}, "mean_difference": 0.279, "mean_absolute_difference_as_percent_of_the_mean_size": 12.5, "mean_absolute_difference_in_changes_between_members_as_percent_of_their_mean_size": 234.4}}}, {"quantity": "the mean surface stress, in N/m", "methods_and_checks": ["Single points, in VASP unless another code is named, on r²SCAN+rVV10 structures that the learned potential PET-MAD searched, at 0 K with static nuclei. One-shot HSE06 is HSE06's energy and levels on r²SCAN+rVV10's orbitals, without self-consistency. It hasn't been checked against measurements. A search with twice the effort, from another seed, found a lower form, by over 0.02 J/m², in 3 of 34 films with an ending or moved ions that keep their phase. The largest gain was 0.09 J/m², or 8% of their mean surface energy. The records give the forms so found, but a film with no such start may have missed as much."], "members": [{"member": "HfO2", "note": "It was cut through a plane of cations, which left at least one face grooved or stepped, with its outer plane only partly filled. Its layers here are equal groups of cations in order of their heights as cut, and one may span two planes. It lies on another cut of the crystal than the one that breaks the fewest bonds, on which it ended higher or left its phase. Like films may lie on either cut, and a difference between them can be mainly due to that. The bare film that its change counts from lies on another cut of the crystal, so that change includes rearranging the film from one cut to the other. The bare film that its change counts from is only metastable, 0.37 J/m² over one that has left the phase, in r²SCAN+rVV10. Its cut leaves two unlike faces.", "r²SCAN+rVV10": -1.98}, {"member": "ZrO2", "note": "The bare film that its change counts from is only metastable, 0.33 J/m² over one that has left the phase, in r²SCAN+rVV10.", "r²SCAN+rVV10": -1.27}, {"member": "Hf0.5Zr0.5O2", "note": "The bare film that its change counts from is only metastable, 0.36 J/m² over one that has left the phase, in r²SCAN+rVV10.", "r²SCAN+rVV10": -1.2}]}]}